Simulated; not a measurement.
{"material": "amorphous Ge₃₅As₃₀Se₃₅", "family": "selector and phase-change alloys", "design": {"base": "As", "second": "Se", "second_percent": 35, "third": "Ge", "third_percent": 35, "fourth": null, "fourth_percent": 0}, "nominal_atomic_percent": {"As": 30.0, "Ge": 35.0, "Se": 35.0}, "method": "One cell of this glass, which learned potentials quenched from the melt and DFT then relaxed. One cell's values scatter about the glass's. The melts were cooled under a load, which was chosen to bring six trial glasses near their measured densities. So fast a quench leaves more disorder than a real glass has, and the composition may really crystallise or unmix. VASP then calculated the cells in r²SCAN+rVV10 at one k-point, without spin. A cell counts as relaxed if no force is over 0.15 eV/Å. A learned potential proposes how the ions follow a strain or a field, and directions in which it slides are pinned. That can leave one cell's modulus a fifth too high. The moduli are Voigt's averages, an upper bound. Neighbours are counted within 0.4 Å of the sum of their covalent radii but not across four-membered rings, and their means are over the atoms. The mean bond length averages each kind of bond's median. The formation energy is from the elements' crystals and molecules, whose runs had their own cutoff and k-meshes, with no correction. The electrons' responses are plain r²SCAN's. The spectrum is of independent electrons on a finer mesh, with the empty bands raised by HSE06's shift. Tauc's line is fitted where α is 100,000 to 400,000 per cm. The index is at 1550 nm, from that spectrum alone. The index leaves out the defects' absorption, below the Tauc gap or under 0.25 eV in r²SCAN. A nearly gapless cell's index can be a fifth from the others'.", "check_against_measurements": {"summary": "Against measurements on chalcogenide films and glasses, this method's mean error, and its root-mean-square error in a change, were: density 3% low and 4% (32 cases, and 1 with no value); Young's modulus 14% low and 20% (32 cases); index 7% high and 11% (18 cases); dielectric constant κ 4% high and 24% (8 cases, and 2 with no value); Tauc gap 22% low and 29% (27 cases). Over amorphous materials of all sorts, they were 1% high and 2% for 50 bond lengths, and 1% high and 13% for 53 coordination numbers. Between like materials the Tauc gap did no better than predicting no change. There were too few cases to judge dielectric constant κ. No formation energy or thermal conductivity was compared.", "properties": {"density": {"bar": "met", "least_change_taken_as_resolved": "10%"}, "Young's modulus": {"bar": "missed, with an error in a change of 20%, against a bar of 13% and 44% for predicting no change", "least_change_taken_as_resolved": "22%"}, "refractive index": {"bar": "missed, with an error in a change of 11%, against a bar of 3.5% and 22% for predicting no change", "least_change_taken_as_resolved": "13%"}, "mean bond length": {"bar": "missed, with an error in a change of 2.7% among films, against a bar of 2% and 22% for predicting no change", "least_change_taken_as_resolved": "4%"}, "mean coordination number": {"bar": "missed, with an error in a change of 13% (15% among films), against a bar of 10% and 69% for predicting no change", "least_change_taken_as_resolved": "17%"}}, "failed": {"Tauc gap, between like materials": "an error in a change of 29%, against a bar of 9% and 24% for predicting no change"}}, "atoms_in_the_cell": {"As": 30, "Ge": 35, "Se": 35}, "density_g_per_cm3": 4.684, "youngs_modulus_gpa": 33.295, "mean_coordination": 2.98, "mean_bond_length_angstrom": 2.446, "formation_energy_ev_per_atom": -0.056, "bulk_modulus_gpa": 22.893, "shear_modulus_gpa": 13.238, "failures": [], "structure_from_the_learned_potential": {"cubic_cell_side_angstrom": 13.876, "positions_angstrom": {"As": [[13.575, 11.82, 10.237], [3.95, 4.229, 8.376], [12.219, 10.315, 11.649], [3.008, 13.687, 6.588], [11.125, 13.663, 12.472], [1.299, 0.282, 8.342], [2.998, 13.251, 13.506], [6.984, 9.48, 4.416], [11.621, 3.978, 3.285], [7.928, 4.23, 9.327], [6.26, 4.74, 7.601], [3.238, 1.939, 2.009], [8.383, 13.29, 1.346], [1.739, 10.484, 10.604], [1.227, 2.702, 7.816], [5.886, 10.903, 6.148], [0.855, 12.018, 0.389], [6.63, 2.788, 10.821], [2.124, 10.809, 3.301], [4.136, 7.418, 7.532], [6.566, 5.098, 4.098], [5.267, 9.116, 2.73], [2.898, 0.585, 10.195], [1.239, 1.242, 3.249], [5.698, 12.035, 11.261], [6.549, 7.161, 7.75], [7.916, 0.733, 11.209], [5.059, 12.656, 0.789], [3.127, 8.618, 3.943], [0.093, 8.062, 1.761]], "Ge": [[10.935, 3.275, 5.566], [10.712, 1.88, 2.35], [11.752, 7.063, 2.343], [1.552, 9.976, 13.005], [3.952, 9.347, 6.121], [6.046, 3.922, 12.959], [9.774, 0.962, 9.501], [10.319, 11.748, 11.111], [10.673, 12.664, 0.764], [13.624, 13.23, 12.288], [8.292, 1.271, 13.587], [7.135, 7.214, 5.379], [8.402, 10.081, 11.304], [0.127, 3.42, 2.874], [2.037, 2.653, 13.826], [9.574, 9.408, 6.799], [2.09, 1.852, 5.518], [3.412, 4.056, 3.294], [8.315, 2.215, 7.957], [12.646, 2.658, 7.973], [1.189, 1.527, 11.767], [13.024, 10.345, 1.808], [11.574, 8.572, 10.055], [3.798, 5.423, 10.537], [4.799, 2.077, 9.287], [0.104, 8.485, 7.307], [0.546, 6.211, 8.597], [12.64, 10.368, 4.277], [9.637, 8.386, 3.329], [9.198, 5.042, 0.698], [4.038, 8.58, 9.839], [4.45, 11.425, 2.799], [5.414, 10.682, 13.27], [1.697, 11.905, 5.487], [3.297, 12.268, 11.251]], "Se": [[13.527, 8.223, 5.002], [5.444, 12.667, 4.579], [12.454, 6.397, 10.095], [11.905, 9.692, 7.914], [6.597, 10.428, 9.763], [4.92, 5.714, 2.467], [7.517, 9.587, 13.491], [3.687, 9.03, 13.557], [8.572, 2.985, 5.692], [10.07, 12.559, 8.872], [10.711, 10.306, 1.024], [10.195, 2.79, 0.079], [10.919, 6.536, 0.111], [7.474, 5.792, 13.137], [11.807, 1.199, 6.27], [11.664, 4.739, 7.268], [1.986, 10.277, 7.295], [11.771, 2.082, 10.145], [2.04, 7.017, 10.511], [8.776, 5.093, 3.034], [9.265, 8.061, 10.364], [6.356, 2.314, 0.723], [9.597, 7.156, 5.609], [3.687, 4.474, 12.894], [12.231, 0.063, 2.078], [0.081, 3.882, 0.518], [13.252, 12.243, 5.6], [4.24, 2.967, 5.236], [8.709, 0.884, 3.191], [0.677, 3.513, 10.67], [6.259, 0.902, 7.799], [0.228, 7.991, 13.252], [10.262, 10.534, 4.63], [5.595, 6.89, 10.887], [1.39, 5.145, 3.91]]}}, "structure_relaxed_by_dft": {"cubic_cell_side_angstrom": 13.887, "positions_angstrom": {"As": [[13.611, 11.893, 10.282], [4.106, 4.086, 8.386], [12.24, 10.376, 11.699], [2.972, 13.588, 6.763], [11.082, 13.612, 12.621], [1.239, 0.378, 8.474], [2.95, 13.413, 13.59], [6.876, 9.337, 4.324], [11.697, 4.481, 3.071], [7.975, 4.084, 9.263], [6.321, 4.639, 7.527], [3.125, 2.023, 2.076], [8.192, 13.064, 1.073], [1.763, 10.591, 10.726], [1.352, 2.759, 7.741], [5.824, 10.617, 6.149], [0.835, 12.184, 0.444], [6.544, 2.506, 10.467], [1.988, 10.826, 3.407], [4.072, 7.089, 7.293], [6.799, 5.062, 3.894], [5.082, 8.995, 2.669], [2.764, 0.825, 10.378], [1.036, 1.431, 3.267], [5.654, 12.362, 11.36], [6.474, 7.086, 7.697], [8.119, 0.719, 11.087], [4.943, 12.777, 0.99], [2.927, 8.56, 3.86], [0.123, 7.986, 1.912]], "Ge": [[11.171, 3.805, 5.377], [10.409, 1.515, 3.049], [11.74, 6.964, 2.407], [1.524, 10.108, 13.118], [3.819, 9.153, 6.074], [6.157, 3.69, 12.653], [9.956, 0.974, 9.325], [10.328, 11.795, 11.136], [10.553, 12.464, 0.845], [13.565, 13.341, 12.344], [8.404, 1.213, 13.534], [7.197, 7.112, 5.354], [8.36, 10.236, 11.379], [0.142, 3.778, 2.969], [2.044, 2.858, 0.001], [9.572, 9.345, 6.849], [2.141, 1.733, 5.551], [3.431, 4.029, 3.517], [8.588, 2.255, 7.709], [12.783, 2.789, 7.842], [1.012, 1.681, 11.913], [13.056, 10.31, 1.869], [11.549, 8.598, 10.176], [3.938, 5.36, 10.537], [4.887, 1.592, 8.72], [0.043, 8.314, 7.397], [0.476, 6.075, 8.872], [12.567, 10.384, 4.343], [9.707, 8.445, 3.247], [9.282, 4.83, 0.53], [4.0, 8.422, 9.568], [4.33, 11.338, 2.856], [5.367, 10.915, 13.333], [1.608, 11.844, 5.653], [3.217, 12.499, 11.301]], "Se": [[13.481, 8.218, 5.069], [5.395, 12.462, 4.669], [12.435, 6.43, 10.391], [11.918, 9.625, 8.005], [6.593, 10.751, 9.848], [4.82, 5.753, 2.679], [7.41, 9.688, 13.526], [3.709, 9.187, 13.531], [8.85, 3.232, 5.502], [10.208, 12.532, 8.85], [10.71, 10.092, 0.984], [10.255, 2.584, 0.457], [11.017, 6.391, 0.107], [7.853, 5.355, 12.581], [12.1, 1.635, 5.835], [11.745, 4.928, 7.398], [1.952, 10.122, 7.391], [11.988, 1.999, 9.987], [2.135, 6.985, 10.588], [8.35, 6.082, 2.369], [9.218, 8.188, 10.473], [6.396, 2.23, 0.549], [9.659, 7.14, 5.58], [3.885, 4.538, 12.939], [11.933, 13.616, 2.357], [0.368, 4.405, 0.654], [13.179, 12.199, 5.784], [4.356, 2.68, 5.24], [8.228, 0.392, 3.091], [0.577, 3.756, 10.891], [6.792, 0.807, 7.286], [0.275, 8.066, 13.373], [10.2, 10.619, 4.763], [5.653, 6.983, 10.793], [1.506, 5.126, 4.398]]}}, "run_times": ["melt and quench on a learned NEP in LAMMPS, and an anneal on PET-MAD-S 1.6, 6 runs (100 atoms): 912 to 1,420 s each on 4 vCPUs (AMD EPYC).", "r²SCAN+rVV10 relaxation in VASP, 6 runs (100 atoms): 367 to 1,261 s each on 16 vCPUs (AMD EPYC, Intel Xeon).", "r²SCAN response to a field in VASP, with no result: 5,042 s on 16 vCPUs (AMD EPYC).", "r²SCAN+rVV10 elastic constants in VASP, 6 runs (100 atoms): 660 to 935 s each on 16 vCPUs (AMD EPYC, Intel Xeon).", "HSE06 levels in VASP, 4 runs (100 atoms): 119 to 223 s each on 16 vCPUs (AMD EPYC, Intel Xeon).", "r²SCAN optical spectrum in VASP, 4 runs (100 atoms): 542 to 663 s each on 16 vCPUs (AMD EPYC, Intel Xeon).", "r²SCAN response to a field in VASP, 3 runs (100 atoms): 1,212 to 2,879 s each on 16 vCPUs (AMD EPYC, Intel Xeon).", "r²SCAN+rVV10 force constants in VASP, 3 runs (100 atoms): 396 to 554 s each on 16 vCPUs (AMD EPYC, Intel Xeon)."]}